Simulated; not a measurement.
{"formula": "Mg3Ag4Al4", "space_group": "Immm", "property": "plasma frequency and Fermi velocity", "method": {"name": "r²SCAN", "program": "The DFT code and BoltzTraP2 26.3.1", "known_error": "In our tests on 28 metals, its plasma frequencies missed the measured ones by 13% in the median and were mostly too high, most of all in the magnets Fe and FeSn, at 1.7 and 2.6 times the measured."}, "notes": ["BoltzTraP2 interpolated the bands from 3112 irreducible k-points. The sums over the Fermi surface are at 300 K, without spin–orbit coupling. The plasma frequency is Drude's, unscreened. All electrons are taken to have one mean free path λ, which isn't calculated. Correlations that make electrons heavier are left out."], "values": {"plasma_frequency_eV": 5.68, "rms_fermi_velocity_1e5_m_per_s": 9.64, "resistivity_times_mean_free_path_1e-16_ohm_m2": 15.4, "lowest_plasma_frequency_eV": 5.23, "highest_plasma_frequency_eV": 6.31, "resistivity_times_mean_free_path_along_best_axis_1e-16_ohm_m2": 13.6, "resistivity_times_mean_free_path_along_worst_axis_1e-16_ohm_m2": 16.9}, "structure": {"cell": {"a": 4.133, "b": 7.601, "c": 13.259}, "sites": [["Mg", "2a", 0, 0, 0], ["Mg", "4j", 0.5, 0, 0.3852], ["Ag", "4h", 0, 0.1903, 0.5], ["Ag", "4i", 0, 0, 0.2345], ["Al", "8l", 0, 0.3132, 0.3212]], "relaxed_in": "r²SCAN", "starting_structure": "a calculated one from the Alexandria database"}, "ground_state": {"method": "r²SCAN", "program": "dft", "energy_above_hull_meV_per_atom": 98, "magnetic_order": "none"}, "notes_on_the_results": {"notes": ["The plasma frequency is 6.31 eV along a, 5.45 along b and 5.23 along c, with a root mean square of 5.68. On their own k-mesh, these sums have 0.25 states per eV and atom at the Fermi level.", "The resistivity times λ is 13.6 × 10⁻¹⁶ Ω m² along a, 16.1 along b and 16.9 along c, with a harmonic mean of 15.4."]}, "run_times": {"this_property": ["r²SCAN single point with band energies, 11 runs (11 atoms, 225 k-points): from 9 s (bands at 454 k-points) to 59 s (bands at 1,151 k-points) on 16 vCPUs, summing to 4.5 min.", "BoltzTraP2, band interpolation and Boltzmann transport, 5 runs (11 atoms): from 12 s (6 bands, 77 irreducible k-points) to 70 s (8 bands, 3,112 irreducible k-points) on 4 vCPUs (AMD EPYC), summing to 2.3 min.", "Together these used 82 vCPU-minutes."]}}